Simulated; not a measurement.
{"formula": "MgB2", "space_group": "P6/mmm", "property": "the elastic constants, and the bulk, shear and Young's moduli", "method": {"name": "small strains, starting from the crystal as relaxed in BEEF-vdW", "program": "VASP 6.6.1", "run_in": "BEEF-vdW", "as_run": ["VASP strained the relaxed crystal, in BEEF-vdW."], "in_general": "The cell is strained slightly along each independent direction, its atoms are relaxed, and the elastic constants are read from the stresses, in the ground state's own method and magnetic order. The moduli are Hill's means for a dense polycrystal at 0 K. They say how a perfect crystal gives at first, and nothing of when it yields or breaks. Our DFT code, VASP or ABINIT gives the forces and stresses, and our own scripts fit the constants to them. Outside our DFT code they also relax the atoms, and they correct VASP's stress for its cutoff."}, "notes": ["VASP strained the relaxed crystal, in BEEF-vdW."], "structure": {"cell": {"a": 3.079, "c": 3.525}, "sites": [["Mg", "1a", 0, 0, 0], ["B", "2d", "1/3", "2/3", 0.5]], "relaxed_in": "BEEF-vdW", "starting_structure": "a measured one from the Crystallography Open Database"}, "values": {"bulk_modulus_in_GPa": 150, "shear_modulus_in_GPa": 121, "Young's_modulus_in_GPa": 286}, "notes_on_the_results": {"notes": ["Elastic constants in GPa (atoms relaxed under strains of about 2%, x along a and y in the plane of a and b): C₁₁ = 427, C₁₂ = 58.1, C₁₃ = 37.0, C₃₃ = 268, C₄₄ = 73.2.", "A polycrystal, by Hill's mean: bulk modulus 150 GPa, shear modulus 121 GPa, Young's modulus 286 GPa, Poisson's ratio 0.18."]}, "run_times": {"this_calculation": ["The learned potential PET-OMat, finite-difference Hessian to precondition DFT's relaxation, 4 runs (3 atoms): 1 to 11 s each on 4 vCPUs (AMD EPYC), summing to 20 s.", "VASP, BEEF-vdW relaxation in a fixed cell for the elastic constants, 4 runs (3 atoms, 12,096 k-points): from 53 s (1 step) to 3.9 min (3 steps) on 16 vCPUs (AMD EPYC), summing to 8.7 min.", "Together these used 2.3 vCPU-hours."]}}